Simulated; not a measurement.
{"formula": "Ag3P2O7", "space_group": "Imma", "property": "electric field gradients and quadrupole couplings", "method": {"name": "r²SCAN", "program": "dft", "known_error": "In our tests on 74 crystals, none a known magnet or with a U, 83 quadrupole couplings lay typically 10% from the measured ones, but small ones can be far off, and in four salts with nearly degenerate d orbitals Fe's Mössbauer splittings were mostly 1.6 to 3 times too large."}, "notes": ["The gradients are for atoms at rest. Vzz is the tensor's principal value of largest size. A coupling is the size of eQVzz/h, for the isotope's tabulated quadrupole moment Q (Stone, IAEA, INDC(NDS)-0833, 2021). A site's number counts its element's sites in the structure's order.", "The gradients are those of the magnetic state, whose order, uneven filling of the orbitals or slight distortion can give a site a gradient or an asymmetry that the structure's symmetry forbids. Where it makes a site's atoms differ, the largest is given. An NQR line leaves out the hyperfine field of that order, which would split it.", "The remaining notes are on the crystal's structure and ground state.", "r²SCAN can choose the wrong magnetic order, or give one to a crystal that really has none."], "caution": "The crystal's structure or ground state is in some doubt; see the notes after the results.", "structure": {"cell": {"a": 8.686, "b": 14.099, "c": 5.568}, "sites": [["Ag", "4c", 0.25, 0.25, 0.25], ["Ag", "8f", 0.2075, 0, 0], ["P", "8h", 0, 0.1461, 0.6132], ["O", "4e", 0, 0.25, 0.7358], ["O", "8h", 0, 0.0754, 0.8156], ["O", "16j", 0.1473, 0.139, 0.4618]], "relaxed_in": "r²SCAN", "starting_structure": "a calculated one from the Open Quantum Materials Database"}, "values": {"sites": {"Ag1": {"Vzz_1e21_V_per_m2": 5.22, "asymmetry": 0.24}, "Ag2": {"Vzz_1e21_V_per_m2": 10.5, "asymmetry": 0.14}, "P": {"Vzz_1e21_V_per_m2": 5.39, "asymmetry": 0.32}, "O1": {"Vzz_1e21_V_per_m2": 13.0, "asymmetry": 0.57, "Vzz_axis": "along b", "isotope": "17O", "quadrupole_coupling_size_MHz": 8.03, "highest_NQR_line_MHz": 2.28}, "O2": {"Vzz_1e21_V_per_m2": 8.04, "asymmetry": 0.51, "Vzz_axis": "towards a neighbouring P", "isotope": "17O", "quadrupole_coupling_size_MHz": 4.98, "highest_NQR_line_MHz": 1.43}, "O3": {"Vzz_1e21_V_per_m2": -9.23, "asymmetry": 0.79, "Vzz_axis": "at 89° to its shortest bond (to P)", "isotope": "17O", "quadrupole_coupling_size_MHz": 5.71, "highest_NQR_line_MHz": 1.56}}}, "ground_state": {"method": "r²SCAN", "program": "dft", "energy_above_hull_meV_per_atom": 0, "magnetic_order": "antiferromagnetic"}, "notes_on_the_results": {"notes": ["By Löwdin's projections, O1's p orbital along the axis of Vzz holds 1.48 electrons, and the two across it 1.81 each on average; O2's p orbital along the axis of Vzz holds 1.57 electrons, and the two across it 1.77 each on average; O3's p orbital along the axis of Vzz holds 1.84 electrons, and the two across it 1.63 each on average. These counts move charge from anions to cations, so they compare only between sites with like neighbours, and to about 0.03 electron. In our tests such counts followed large changes of a gradient, but not always those of about 10%.", "The remaining notes are on the crystal's structure and ground state.", "The crystal's relaxation began in space group C2/c with 24 atoms in the primitive cell, and ended within 0.03 Å of the higher symmetry of space group Imma.", "Without a U, the gap in r²SCAN of a compound with moments on an open d shell can be several times too narrow."]}, "run_times": {"this_property": ["r²SCAN single point with electric field gradients (24 atoms, 120 k-points, spin-polarised): 47 s on 16 vCPUs (AMD EPYC).", "r²SCAN single point (24 atoms, 120 k-points, spin-polarised): 56 s on 16 vCPUs (AMD EPYC).", "Together these used 27 vCPU-minutes."]}}